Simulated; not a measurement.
{"formula": "In3Te4", "space_group": "R-3m", "property": "optical response and colour of a metal", "method": {"name": "r²SCAN+rVV10", "program": "dft", "known_error": "In our tests on 21 metals, its reflectance near 633 nm missed the measured one by 4 percentage points in the median, but by 19 to 28 in copper, TiN and AuAl₂, and in an earlier test by 38 in VN."}, "notes": ["The spectrum is that of independent particles, without local fields or spin–orbit coupling. The free electrons' damping isn't calculated, but taken as 0.1 eV. The transitions between bands are smeared by 0.1 eV, and their lifetimes, which would smooth peaks and dips, are left out.", "A reflectance is a flat surface's at normal incidence, and the colour is that of its mirror reflection in daylight. They and ε are means over polarisations. The film is free-standing and has that mean ε, and the sunlight is AM1.5G. The sphere is far smaller than the wavelength, and a value for a range is a mean over photon energy.", "Local fields would change ε most for light polarised perpendicular to its layers.", "The lowest plasmon is taken as the first energy at which ε₁ rises through zero with an ε₂ under 2, or under 5 if that zero is sharp. The strongest peak of energy loss can lie far higher. Over 8 eV ε₁ often grazes zero, so the plasmon can be many eV wide, and another zero could have counted. Its energy hasn't been tested against measurement."], "structure": {"cell": {"a": 4.279, "c": 41.022}, "sites": [["In", "3a", 0, 0, 0], ["In", "6c", 0, 0, 0.4257], ["Te", "6c", 0, 0, 0.1279], ["Te", "6c", 0, 0, 0.2907]], "relaxed_in": "r²SCAN+rVV10", "starting_structure": "a calculated one from the Materials Project"}, "values": {"unscreened_plasma_energy_of_free_electrons_eV": 3.2, "least_unscreened_plasma_energy_over_polarisations_eV": 1.61, "polarisation_of_plasmon_and_onset": "across c", "lowest_plasmon_eV": 14.61, "interband_onset_eV": 0.68, "reflectance_percent": {"450 nm": 50, "550 nm": 42, "633 nm": 43, "650 nm": 43}, "permittivity_at_633_nm": {"ε1": 9.9, "ε2": 14}, "interband_ε2": {"0.5 eV": 0.04, "0.75 eV": 12, "1 eV": 16, "1.25 eV": 7.7, "1.5 eV": 8.9, "2 eV": 13, "3 eV": 15, "5 eV": 8.7}, "colour_CIELAB": {"L*": 71, "a*": 0, "b*": -7, "C*": 7}, "sunlight_absorbed_by_an_opaque_piece_percent": 57, "daylight_through_a_10_nm_film_percent": 30, "width_of_hyperbolic_range_eV": 0.4, "absorption_of_a_small_sphere_in_water_um2_per_um3": {"400 to 700 nm": 11, "700 to 1350 nm": 5.7}, "mean_interband_ε2_from_800_to_2500_nm": 10}, "ground_state": {"method": "r²SCAN+rVV10", "program": "dft", "energy_above_hull_meV_per_atom": 23, "magnetic_order": "none"}, "notes_on_the_results": {"notes": ["The free electrons' plasma energy is 3.20 eV (3.8 across c and 1.6 along c). The plasmon is given for light polarised across c, where the crystal conducts best. That polarisation's ε₁ first rises through zero at 0.88 eV, but with an ε₂ of 8.9 that is too damped to count as a plasmon. The lowest zero that is sharp, or has little loss, is the plasmon at 14.61 eV.", "Up to 8 eV, the mean ε₂ of the transitions between bands has local peaks of 22 at 0.9 eV, 20 at 2.6 eV and 13 at 4.0 eV. For light polarised across c, the ε₂ of the transitions between bands first reaches 1 at 0.68 eV. A clear window, in which it stays under 1 just above the plasmon, is looked for only where the plasmon lies under 5 eV.", "At 633 nm, depending on the polarisation, it reflects 41% across c and 46% along c, a contrast of 6 points by the unrounded values.", "Between 0.5 and 5 eV, a small sphere of it in water absorbs with its most prominent peak at 3.44 eV, where its cross-section for each volume is 34 μm² per μm³ and ε is −1.2 + 8.1i for the polarisation that absorbs most. By 5 eV that cross-section has risen further, to 61. The sphere's plasmon needs ε₁ near −3.5 and a small ε₂.", "From 0.32 eV to 0.72 eV the crystal is hyperbolic: ε₁ is negative for one polarisation and positive for another, and in both larger in size than ε₂. The loss matters least at 0.50 eV, where ε is −37 + 11i across c and 27 + 2.1i along c. Its lower end is set by the positive ε₁, where ε is 6.5 + 7.9i along c. Its upper end is set by the negative ε₁, where ε is −5.6 + 5.9i across c."]}, "run_times": {"this_property": ["r²SCAN+rVV10 single point with independent-particle optics (7 atoms, 338 k-points, 59 empty bands): 25 min on 4 vCPUs (AMD EPYC)."]}}